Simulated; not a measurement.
{"formula": "CaCu3Co4O12", "space_group": "Im-3", "property": "magnetic moments under pressure", "method": {"name": "r²SCAN+U (U = 2.3 eV on Co), from cells of slightly less and more volume with the shape and atoms relaxed, at 0 K", "program": "dft", "known_error": "In our tests of r²SCAN on three strongly magnetic metals, the net moment's fall with pressure was within 12% of the measured one in two of them, but three times too small in YFe₂, and in 29 crystals whose d ln m/d ln V was 1 or more, another meta-GGA found no magnetic order in half, and typically differed by a factor of two in the rest."}, "notes": ["The remaining notes are on the crystal's structure and ground state.", "r²SCAN binds monovalent Cu in oxides too weakly against divalent Cu and the metal, by about 0.1 eV for each Cu atom in our test against measurement. So it makes Cu₂O unstable against CuO and Cu, though the real one is stable.", "r²SCAN+U can choose the wrong magnetic order, or give one to a crystal that really has none."], "caution": "The crystal's structure or ground state is in some doubt; see the notes after the results.", "values": {"log_moment_slope_with_log_volume": 7.84, "hydrostatic_bulk_modulus_GPa": 213}, "structure": {"cell": {"a": 7.089}, "sites": [["Ca", "2a", 0, 0, 0], ["Cu", "6b", 0, 0.5, 0.5], ["Co", "8c", 0.25, 0.25, 0.25], ["O", "24g", 0, 0.1751, 0.3095]], "relaxed_in": "r²SCAN+U (U = 2.3 eV on Co)", "starting_structure": "a calculated one from the Materials Project"}, "ground_state": {"method": "r²SCAN+U", "program": "dft", "energy_above_hull_meV_per_atom": 47, "magnetic_order": "ferromagnetic"}, "notes_on_the_results": {"notes": ["With 2% less and more volume (steps of 0.02 in ln V), and the shape and atoms relaxed, in the same magnetic order, the pressure changes by +4.50 and −4.04 GPa, which is a bulk modulus of 213 GPa.", "The integral of the spin density's size, which is 0.13 μB per atom, changes by −16.23% when squeezed and by +15.13% when stretched, so d ln m/d ln V is 7.84. The net moment changes by −0.009 and +0.012 μB per formula unit.", "The remaining notes are on the crystal's structure and ground state.", "In its magnetic order, a distortion strains the crystal by up to 0.2%, which is averaged out in the structure that is given.", "The ground state's Fermi level lies about 0.2 eV below a gap of about 0.5 eV, with 1 hole between them for every 20 atoms.", "The crystal comes out as a metal with its U, which suits insulators: a U favours moments, and an order of charges or orbitals that would open a gap can be missed."]}, "run_times": {"this_property": ["r²SCAN+U relaxation in a fixed cell, 6 runs (20 atoms, 500 k-points, spin-polarised): from 47 s (3 steps) to 84 s (4 steps) on 16 vCPUs (AMD EPYC), summing to 6.6 min."]}}